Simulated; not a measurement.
{"formula": "ScI3", "space_group": "R-3", "property": "point defect", "of": {"defect": "Sc vacancy"}, "method": {"name": "r²SCAN+rVV10 supercell at one k-point, searched from several starting structures in PBEsol, corrected for its size, and set against HSE06's band edges", "program": "VASP 6.6.1, with our DFT code for the band edges and the permittivity, and pydefect 0.10.1 for the correction", "known_error": "This sort of defect wasn't checked systematically, but donors' levels deeper than 0.1 eV were 0.4 eV from measured ones on average, and anion vacancies' 0.6 eV, and localised holes were up to 0.8 eV too deep; formation energies were 0.5 eV off for Schottky and Frenkel pairs, nearly all in halides, and a like calculation of neutral oxygen vacancies was 0.8 eV off."}, "notes": ["Charges from +1 to −3 were calculated, in a supercell of 48 atoms whose images lie 12.9 Å apart. There, at one mean-value k-point, away from Γ, VASP relaxed 38 defect structures with PBEsol, and then, with r²SCAN+rVV10, the best at each charge that the defect held. A relaxation stops, often at its first step in the second functional, once it is predicted to gain under 4 meV more in the first or 8 meV in the second, and that gain is counted. One that runs out of steps may have up to 50 meV left. The size correction (after Kumagai and Oba) uses a static permittivity of 5.0 to 10.1 by axis.", "At a charge of −1 or above, the vacancy's holes can bond the anions around it in many ways. So further starting structures brought those anions together, or moved one towards the empty site. The most promising new structures, if any, were also relaxed in r²SCAN+rVV10, and count where it finds them clearly lower. A still lower one isn't ruled out.", "The remaining notes are on the crystal's structure and ground state.", "The gap of a halide in r²SCAN+rVV10 is typically 25 to 35% too narrow, by our tests.", "With spin–orbit coupling a gap in r²SCAN+rVV10 is usually too narrow, so it needn't be nearer the real one than the gap without."], "caution": "Some of these results are doubtful; see the notes after them.", "structure": {"cell": {"a": 7.173, "c": 20.402}, "sites": [["Sc", "6c", 0, 0, 0.1664], ["I", "18f", 0.0007, 0.3459, 0.4182]], "relaxed_in": "r²SCAN+rVV10", "starting_structure": "a calculated one from the Materials Cloud three-dimensional crystals database, as copied in the data set Massive Atomic Diversity"}, "values": {"host_band_gap_eV": 3.04, "stable_charges": null, "transition_levels": [{"charges": "-1/-2", "above_valence_band_eV": null, "below_conduction_band_eV": null}, {"charges": "-2/-3", "above_valence_band_eV": 1.91, "below_conduction_band_eV": 1.13, "kind": "hole localised at the defect"}], "formation_energy_with_fermi_level_at_valence_band_top_eV": {"+1": 4.27, "0": 5.14, "-1": null, "-2": 7.07, "-3": 8.97}, "formation_energy_with_fermi_level_in_mid_gap_eV": 4.03, "growth_for_these_energies": {"favours_the_defect": "most", "chemical_potentials_from_elements_at_0_K_eV": {"Sc": -2.57}, "in_equilibrium_with": ["I₂ gas at 1000 K and 1 bar"]}, "opposite_growth": {"chemical_potentials_from_elements_at_0_K_eV": {"Sc": -0.32}, "in_equilibrium_with": ["solid Sc₁₂I₂₅ from the Materials Project"], "adds_to_formation_energy_eV": 2.24}, "unpaired_electrons": {"-2": 1, "-3": 0}, "capture_of_a_carrier": {"charge_before": -2, "captures": "electron", "zero_phonon_line_eV": 1.13, "relaxation_energy_eV": 0.78, "mean_phonon_energy_meV": 16, "huang_rhys_factor": 48.8, "classical_barrier_to_nonradiative_capture_eV": 0.04, "emission_peak_if_radiative_eV": null, "emission_width_at_300_K_eV": null}}, "ground_state": {"method": "r²SCAN+rVV10", "program": "our DFT code", "energy_above_hull_meV_per_atom": 0, "magnetic_order": "none"}, "notes_on_the_results": {"notes": ["Aligned by the mean electrostatic potential, HSE06's valence-band top lies 0.31 eV below r²SCAN+rVV10's, and its conduction-band bottom 0.40 eV above r²SCAN+rVV10's, whose gap is 2.33 eV with the supercell's settings. These values leave out spin–orbit coupling, which narrows the ground state's gap by 0.35 eV. Unless it is said below, a deep level stays put while those edges move, so its depth changes by that edge's shift.", "The level (−1/−2) isn't given: a further hole may well be held like the one before it, but this method can't show how deeply. At the level (−2/−3) the hole is localised on a pair of I that were 4.13 Å apart. Its energy is taken from the orbital that it empties, in the distorted cell with that orbital filled, since r²SCAN would spread it out, and moves with the valence-band top from r²SCAN to HSE06.", "At a charge of −3, its 6 nearest I (at first 2.88 Å away) move about 0.1 Å outwards. At a charge of 0, with one unpaired electron and 90% of the atoms' spin on three I, one I atom nearby moves 2.3 Å, into the empty site, and then has 4 I at 2.90 to 3.31 Å. At a charge of +1, one I atom nearby moves 2.5 Å, into the empty site, and then has 4 I at 2.92 to 3.00 Å. At a charge of −2 the defect has the localised hole. It is shared by two I, which close from 4.13 to 3.40 Å and hold 45% of its orbital each.", "At a charge of −2 the defect can capture an electron from the conduction-band bottom, which frees 1.13 eV. The atoms then move, by 7.4 amu^½ Å in mass-weighted distance, and give 0.78 eV to phonons, so the emission peaks at 0.36 eV. Of that relaxation, 0.14 eV is the correction for the cell's size, mostly for the ions' polarisation beyond it. The motion and its forces are only those within the cell. By the forces that set off that motion, the phonons' mean energy is 16 meV, and so the Huang–Rhys factor is 49. That makes the band 0.26 eV wide at half its height in the cold, and 0.48 eV at 300 K. The two states' parabolas cross 0.04 eV up, which is the classical barrier to capture without light. Any error in HSE06's gap passes into these energies. Stiff modes rule the phonons' mean energy, so the Huang–Rhys factor is a lower bound. By these energies so much of what the capture frees goes to phonons that it would hardly give light, so its peak and width are only for information. The electron is taken from its band's edge, though by this method it first traps itself in this crystal, by 0.18 eV, which would lower the zero-phonon line by as much. In our tests in GaN, this method's emission peaks were 0.15 to 0.9 eV too low.", "These further numbers aren't settled. A state at a charge of −1 isn't counted, since this method can't put a further, loosely held hole on the same footing as the trapped first one. If it is counted, then by r²SCAN+rVV10's own states, at +1, 0, −1, −2 and −3, without the trapped one, (0/−1) lies 1.09 eV above the valence-band top, and (−1/−2) lies 1.14 eV above the valence-band top.", "Whether a charge more positive than −1 is stable isn't known, since that turns on an energy that this method can't give.", "These numbers aren't settled, and are only for information. The charges that came out stable are +1, 0, −2 and −3. With the Fermi level at the valence-band top, the formation energy came out at 6.82 eV or less at a charge of −1. A bound isn't a run's energy, but that of the next charge with a weakly bound carrier added. Counted from the valence-band top, the runs put the level (+1/0) at 0.87 eV and the level (0/−2) at 0.96 eV.", "I₂ is taken as no richer than at 1000 K and 1 bar, and all else is at 0 K. With the Fermi level less than 0.05 eV below the conduction-band bottom its energy is below zero, so it would form until it had pushed the Fermi level back.", "The size correction reaches 2.1 eV, so the energy at a charge of −3 is less sure. No charge more positive than +1 was calculated, though one was stable low in the gap for most such vacancies that we took further, so a level may be missing. At a charge of 0 and +1 it has in effect become I on Sc's site beside a vacancy of I. No barrier to that change was calculated, so a plain vacancy may persist, with other levels. Only the nearest neighbours are listed, so longer bonds may be left out. HSE06 often makes so wide a gap too narrow, by a few tenths of an eV or, in the widest, by over 2 eV, so levels may lie further from one edge or both than is given, and one just inside the true gap may be missed. The edges' error also passes into the formation energies of charged states, and of those with a shallow or localised carrier."]}, "run_times": {"this_property": ["Our DFT code, r²SCAN single point, 2 runs (8 atoms): 8 s (50 k-points) and 11 s (162 k-points) on 4 vCPUs (AMD EPYC).", "Our DFT code, r²SCAN single point with band energies, 3 runs (8 atoms, 50 k-points): from 12 s (bands at 19 k-points) to 16 s (bands at 41 k-points) on 4 vCPUs (AMD EPYC), summing to 41 s.", "Our DFT code, HSE06 single point with band energies (8 atoms, 50 k-points, bands at 3 k-points): 2.4 min on 16 vCPUs (Intel Xeon).", "Our DFT code, r²SCAN single point with band energies (8 atoms, 4×4×4 k-mesh, bands at 4 k-points): 8 s on 4 vCPUs (Intel Xeon).", "Our DFT code, r²SCAN DFPT Γ-point phonons, permittivity and Born charges with their ground state (8 atoms, 4×4×4 k-mesh, further k-points of its own for the field's response): 45 s on 16 vCPUs (Intel Xeon).", "pydefect, finite-size charge corrections, 50 runs: 2 to 5 s each on 4 vCPUs, summing to 2.1 min.", "Its runs, timed or not, include those on the perfect crystal, and any on an element, but not those behind its hull of competing phases."]}}